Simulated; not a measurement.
{"material": "amorphous Ga₀.₆Ta₀.₄O₁.₉ on Si", "family": "amorphous insulators on silicon, germanium and other cubic channels", "design": {"channel": "Si", "host": "Ga", "guest": "Ta", "share": 0.4, "nitrogen": 0}, "what": "one periodic stack of amorphous Ga₀.₆Ta₀.₄O₁.₉ and Si(001), with two interfaces", "formula": "Ga24Ta16O92Si88", "method": "A stack is periodic, with two abrupt interfaces on Si(001), and has no native oxide, interlayer, hydrogen or fixed charge. The insulator has just enough extra anions to take the electrons of the faces' cut bonds. The insulator was melted and quenched between the faces by the learned potential PET-MAD, with every mass set to 25 u, under restraints that keep the channel whole, its back bonds free of anions, the anions apart and the film unpolarised. Then r²SCAN relaxed it for up to about eight steps at one k-point, with the channel's inner planes held, and lined up the two sides by the potentials at their atoms. The insulator's edges are medians over 6 cells of the glass alone, which PET-MAD quenched and r²SCAN relaxed. They are from PBE0 with 1/ε∞ of exact exchange, in one snapshot of PET-MAD's zero-point and 300 K vibrations. The channel's edges are HSE06's at r²SCAN's lattice, with the valence edge raised as spin–orbit coupling raises r²SCAN's. The code is our DFT code, but for the channel's lattice and spin–orbit shift and the glass's ε∞, which are VASP's.", "check_against_measurements": {"summary": "This method failed its check, against internal photoemission from one group on 12 channels and photoemission from seven groups on silicon. Between channels, a change in the insulator's conduction edge over the channel's valence edge was 0.68 eV off (root mean square), where 0.5 was allowed and predicting no change gives 0.70. A change of insulator was 0.69 eV off for electrons, against 0.64, and 0.87 for holes, against 0.92. Without silica, both were about twice as far off as predicting no change. Against internal photoemission, the conduction edges of insulators other than silica lay 0.5 eV too low on silicon, on average, and 0.5 eV too high on germanium. Barriers for holes were 0.7 eV too high on average, and Al₂O₃'s and HfO₂'s on silicon 0.9 to 2.3 eV too high. Nine of the alloy channels weren't compared, SiGe among them. The channel's gap, which the barrier for electrons subtracts, is unchecked, as are the density, the permittivity and the bonds.", "properties": {}}, "caveats": ["The potential feels no long-range field, and it sets where the ions near the interface end up, and so the interface's dipole. Melting eight pairs again in r²SCAN moved their mean barriers by up to 0.7 eV, and the standard errors leave that out.", "A stack has a gap if r²SCAN gives it over 0.3 eV at its one k-point. The others are averaged in, and the mean is unsound if they are the majority.", "By our own rule, a cell is partly crystallised if its cations' strongest Bragg peak is over half a perfect crystal's. Glassy ones have 0.15 to 0.4 of it, and some lie between.", "The hybrid's gaps of these glasses can miss those of real films by about 2 eV either way. Silica's is 9.9 eV against a measured 8.9 (Afanas'ev and Stesmans, 2000)."], "this_stack": {"electron_barrier_ev": 1.488, "hole_barrier_ev": 3.288, "r2scan_gap_at_one_k_point_ev": 0.224}, "mean_of_all_stacks": {"electron_barrier_ev": 0.571, "hole_barrier_ev": 4.204, "percent_with_a_gap": 50.0}, "partly_crystallised": false, "strongest_bragg_peak_of_the_cations": 0.195, "mean_atom_of_the_channel_faces": {"bonds_to_insulator_anions": 2.0, "bonds_to_insulator_cations": 0.0, "bonds_along_the_face": 0.0, "share_with_under_four_bonds": 0.0}, "largest_force_left_ev_angstrom": 0.114, "quench_ps": 14.1, "structure_from_learned_potential": {"lattice_angstrom": [[10.88, 0.0, 0.0], [0.0, 10.88, 0.0], [0.0, 0.0, 32.345]], "sites_fractional": [["Si", 0.0129, 0.0144, 0.4195], ["Si", 0.2198, 0.2215, 0.4215], ["Si", 0.9837, 0.4874, 0.4205], ["Si", 0.2833, 0.7765, 0.4244], ["Si", 0.4704, 0.0036, 0.4205], ["Si", 0.7812, 0.2737, 0.4187], ["Si", 0.5202, 0.499, 0.418], ["Si", 0.718, 0.7152, 0.422], ["Si", 0.1253, 0.3757, 0.3798], ["Si", 0.3617, 0.126, 0.3749], ["Si", 0.1292, 0.8709, 0.3806], ["Si", 0.3789, 0.6252, 0.3804], ["Si", 0.6321, 0.3692, 0.3752], ["Si", 0.8775, 0.1245, 0.3768], ["Si", 0.6208, 0.88, 0.3835], ["Si", 0.8721, 0.6259, 0.3788], ["Si", 0.0024, 0.2517, 0.336], ["Si", 0.2439, 0.995, 0.335], ["Si", 0.0003, 0.7507, 0.3379], ["Si", 0.2514, 0.5016, 0.338], ["Si", 0.498, 0.2479, 0.336], ["Si", 0.7475, 0.9978, 0.338], ["Si", 0.502, 0.7522, 0.3378], ["Si", 0.7516, 0.5013, 0.3351], ["Si", 0.125, 0.125, 0.2943], ["Si", 0.375, 0.375, 0.2943], ["Si", 0.125, 0.625, 0.2943], ["Si", 0.375, 0.875, 0.2943], ["Si", 0.625, 0.125, 0.2943], ["Si", 0.875, 0.375, 0.2943], ["Si", 0.625, 0.625, 0.2943], ["Si", 0.875, 0.875, 0.2943], ["Si", 0.0, 0.0, 0.2523], ["Si", 0.25, 0.25, 0.2523], ["Si", 0.0, 0.5, 0.2523], ["Si", 0.25, 0.75, 0.2523], ["Si", 0.5, 0.0, 0.2523], ["Si", 0.75, 0.25, 0.2523], ["Si", 0.5, 0.5, 0.2523], ["Si", 0.75, 0.75, 0.2523], ["Si", 0.125, 0.375, 0.2102], ["Si", 0.375, 0.125, 0.2102], ["Si", 0.125, 0.875, 0.2102], ["Si", 0.375, 0.625, 0.2102], ["Si", 0.625, 0.375, 0.2102], ["Si", 0.875, 0.125, 0.2102], ["Si", 0.625, 0.875, 0.2102], ["Si", 0.875, 0.625, 0.2102], ["Si", 0.0, 0.25, 0.1682], ["Si", 0.25, 0.0, 0.1682], ["Si", 0.0, 0.75, 0.1682], ["Si", 0.25, 0.5, 0.1682], ["Si", 0.5, 0.25, 0.1682], ["Si", 0.75, 0.0, 0.1682], ["Si", 0.5, 0.75, 0.1682], ["Si", 0.75, 0.5, 0.1682], ["Si", 0.125, 0.125, 0.1261], ["Si", 0.375, 0.375, 0.1261], ["Si", 0.125, 0.625, 0.1261], ["Si", 0.375, 0.875, 0.1261], ["Si", 0.625, 0.125, 0.1261], ["Si", 0.875, 0.375, 0.1261], ["Si", 0.625, 0.625, 0.1261], ["Si", 0.875, 0.875, 0.1261], ["Si", 0.0018, 0.9997, 0.0826], ["Si", 0.253, 0.2496, 0.0824], ["Si", 0.9997, 0.5001, 0.0865], ["Si", 0.2417, 0.7586, 0.0826], ["Si", 0.4988, 0.0005, 0.0841], ["Si", 0.7489, 0.2527, 0.0852], ["Si", 0.4968, 0.5024, 0.0824], ["Si", 0.7463, 0.7517, 0.0838], ["Si", 0.1254, 0.3818, 0.0439], ["Si", 0.3795, 0.1234, 0.0395], ["Si", 0.1172, 0.881, 0.0348], ["Si", 0.369, 0.6337, 0.0422], ["Si", 0.6249, 0.373, 0.0419], ["Si", 0.8807, 0.1348, 0.0439], ["Si", 0.618, 0.8727, 0.041], ["Si", 0.871, 0.6195, 0.0456], ["Si", 0.9858, 0.2809, 0.0007], ["Si", 0.2716, 0.9913, 0.9932], ["Si", 0.9969, 0.7225, 0.9987], ["Si", 0.2195, 0.5327, 0.002], ["Si", 0.5314, 0.2264, 0.9984], ["Si", 0.7362, 0.0218, 0.0074], ["Si", 0.4686, 0.7725, 0.997], ["Si", 0.7693, 0.4782, 0.0016], ["O", 0.4268, 0.2347, 0.7797], ["O", 0.2816, 0.2559, 0.4649], ["O", 0.8163, 0.6879, 0.8108], ["O", 0.7305, 0.1839, 0.5569], ["Ta", 0.8297, 0.4929, 0.6157], ["O", 0.6855, 0.9814, 0.5003], ["Ga", 0.1148, 0.1234, 0.6302], ["O", 0.5009, 0.934, 0.63], ["O", 0.849, 0.6249, 0.5796], ["O", 0.4407, 0.9882, 0.8133], ["Ga", 0.0082, 0.6103, 0.7036], ["O", 0.8107, 0.3027, 0.7562], ["O", 0.5042, 0.0104, 0.7221], ["O", 0.6168, 0.6082, 0.4313], ["O", 0.1608, 0.2885, 0.6405], ["O", 0.9658, 0.4701, 0.8073], ["O", 0.8923, 0.8676, 0.5443], ["O", 0.9131, 0.7343, 0.958], ["O", 0.7072, 0.5186, 0.6639], ["Ga", 0.924, 0.7694, 0.5952], ["O", 0.3891, 0.4596, 0.6516], ["O", 0.5871, 0.0194, 0.8972], ["O", 0.114, 0.1197, 0.4324], ["O", 0.3964, 0.1636, 0.6661], ["O", 0.4416, 0.4978, 0.896], ["O", 0.6978, 0.7005, 0.8918], ["O", 0.371, 0.8807, 0.9841], ["O", 0.8752, 0.377, 0.9892], ["Ga", 0.2654, 0.4807, 0.9045], ["O", 0.7146, 0.023, 0.676], ["Ga", 0.8401, 0.8828, 0.6845], ["O", 0.9549, 0.549, 0.6532], ["Ga", 0.3377, 0.3023, 0.6418], ["O", 0.7198, 0.5382, 0.9593], ["O", 0.2768, 0.3054, 0.8993], ["Ta", 0.9754, 0.3144, 0.7779], ["O", 0.9091, 0.3663, 0.5887], ["O", 0.21, 0.0406, 0.5935], ["O", 0.4395, 0.7435, 0.8688], ["O", 0.6417, 0.1238, 0.9819], ["O", 0.8411, 0.9915, 0.8789], ["Ga", 0.9371, 0.786, 0.7724], ["O", 0.6225, 0.7876, 0.5557], ["O", 0.0355, 0.2242, 0.7227], ["O", 0.8255, 0.8306, 0.6336], ["O", 0.2366, 0.7086, 0.4643], ["O", 0.4813, 0.4146, 0.4563], ["Ta", 0.5184, 0.5492, 0.6706], ["O", 0.0085, 0.4471, 0.7264], ["Ga", 0.669, 0.1471, 0.5039], ["Ga", 0.8938, 0.2051, 0.5734], ["Ga", 0.1019, 0.3502, 0.6907], ["O", 0.3798, 0.8903, 0.4359], ["O", 0.0366, 0.5479, 0.461], ["Ga", 0.4108, 0.0736, 0.7623], ["O", 0.5306, 0.6643, 0.6291], ["O", 0.8997, 0.5203, 0.8898], ["Ta", 0.7948, 0.817, 0.8533], ["O", 0.5343, 0.2497, 0.8639], ["Ga", 0.1683, 0.188, 0.9235], ["O", 0.2463, 0.0645, 0.7564], ["Ga", 0.6978, 0.5744, 0.7938], ["Ga", 0.1726, 0.8333, 0.7965], ["Ta", 0.7327, 0.4009, 0.7126], ["Ga", 0.9984, 0.9913, 0.5132], ["Ta", 0.3038, 0.3504, 0.7672], ["O", 0.9418, 0.7469, 0.8746], ["O", 0.0508, 0.2381, 0.9593], ["Ga", 0.5406, 0.0869, 0.8447], ["O", 0.7598, 0.7467, 0.4697], ["Ta", 0.2065, 0.883, 0.572], ["O", 0.1132, 0.6313, 0.9888], ["Ga", 0.5311, 0.646, 0.9056], ["Ta", 0.7282, 0.2825, 0.8451], ["Ta", 0.5337, 0.0585, 0.6662], ["Ta", 0.9976, 0.0457, 0.8397], ["Ga", 0.8243, 0.6264, 0.9261], ["O", 0.4856, 0.2845, 0.9563], ["O", 0.2622, 0.3502, 0.7122], ["O", 0.3359, 0.5133, 0.778], ["O", 0.0131, 0.1236, 0.788], ["O", 0.0674, 0.1366, 0.8811], ["O", 0.415, 0.2991, 0.5907], ["O", 0.8877, 0.9096, 0.8099], ["O", 0.8949, 0.2586, 0.8326], ["O", 0.986, 0.1405, 0.5336], ["O", 0.1547, 0.3191, 0.7926], ["O", 0.6378, 0.8686, 0.8313], ["Ga", 0.444, 0.2603, 0.4747], ["O", 0.7544, 0.2339, 0.9033], ["O", 0.1459, 0.913, 0.5198], ["O", 0.818, 0.3013, 0.6716], ["O", 0.5179, 0.7062, 0.9567], ["O", 0.8801, 0.3818, 0.4288], ["O", 0.7582, 0.5442, 0.7434], ["O", 0.6641, 0.4259, 0.5918], ["O", 0.3587, 0.8084, 0.5707], ["O", 0.8949, 0.7457, 0.7188], ["O", 0.7982, 0.9753, 0.9632], ["O", 0.9483, 0.9601, 0.4605], ["Ta", 0.5826, 0.2799, 0.5826], ["O", 0.2722, 0.481, 0.9596], ["Ga", 0.1259, 0.6345, 0.5015], ["O", 0.1567, 0.5525, 0.8706], ["Ta", 0.4803, 0.798, 0.8177], ["O", 0.5648, 0.3941, 0.711], ["O", 0.5098, 0.1067, 0.4548], ["O", 0.6103, 0.1884, 0.6304], ["O", 0.0623, 0.703, 0.8028], ["O", 0.4485, 0.6447, 0.7116], ["Ga", 0.5061, 0.7964, 0.5975], ["Ga", 0.3057, 0.6419, 0.7415], ["Ga", 0.4499, 0.3238, 0.9045], ["O", 0.0743, 0.8884, 0.7533], ["O", 0.3257, 0.7782, 0.7827], ["O", 0.2416, 0.0599, 0.9504], ["O", 0.5565, 0.6659, 0.794], ["O", 0.6858, 0.4386, 0.8268], ["O", 0.922, 0.0171, 0.7059], ["O", 0.7383, 0.2253, 0.4623], ["Ga", 0.8432, 0.1354, 0.6705], ["O", 0.6805, 0.1405, 0.8175], ["O", 0.5325, 0.2358, 0.5225], ["Ta", 0.7338, 0.0691, 0.9183], ["O", 0.0882, 0.7943, 0.6007], ["Ta", 0.7387, 0.8354, 0.5189], ["O", 0.9442, 0.1236, 0.6229], ["Ta", 0.0946, 0.0518, 0.73], ["Ta", 0.0026, 0.5869, 0.8488], ["O", 0.1524, 0.0391, 0.677], ["O", 0.1303, 0.9411, 0.8373], ["O", 0.164, 0.6588, 0.7141]]}, "structure_after_r2scan": {"lattice_angstrom": [[10.88, 0.0, 0.0], [0.0, 10.88, 0.0], [0.0, 0.0, 32.345]], "sites_fractional": [["Si", 0.0142, 0.0153, 0.4203], ["Si", 0.221, 0.2223, 0.4219], ["Si", 0.9845, 0.4875, 0.4218], ["Si", 0.2847, 0.7754, 0.4255], ["Si", 0.4713, 0.0028, 0.4216], ["Si", 0.7823, 0.2738, 0.4197], ["Si", 0.52, 0.4991, 0.419], ["Si", 0.7188, 0.714, 0.422], ["Si", 0.126, 0.3761, 0.3801], ["Si", 0.3639, 0.1266, 0.3754], ["Si", 0.1297, 0.8703, 0.3808], ["Si", 0.3786, 0.6245, 0.3802], ["Si", 0.632, 0.3685, 0.3756], ["Si", 0.8774, 0.1244, 0.3769], ["Si", 0.6221, 0.8799, 0.3839], ["Si", 0.8733, 0.6255, 0.379], ["Si", 0.0029, 0.2521, 0.3368], ["Si", 0.2446, 0.9958, 0.3359], ["Si", 0.0006, 0.7506, 0.3379], ["Si", 0.2513, 0.5013, 0.3381], ["Si", 0.4984, 0.2483, 0.3362], ["Si", 0.7476, 0.9977, 0.3381], ["Si", 0.502, 0.7522, 0.3385], ["Si", 0.7518, 0.5012, 0.336], ["Si", 0.125, 0.125, 0.2943], ["Si", 0.375, 0.375, 0.2943], ["Si", 0.125, 0.625, 0.2943], ["Si", 0.375, 0.875, 0.2943], ["Si", 0.625, 0.125, 0.2943], ["Si", 0.875, 0.375, 0.2943], ["Si", 0.625, 0.625, 0.2943], ["Si", 0.875, 0.875, 0.2943], ["Si", 0.0, 0.0, 0.2523], ["Si", 0.25, 0.25, 0.2523], ["Si", 0.0, 0.5, 0.2523], ["Si", 0.25, 0.75, 0.2523], ["Si", 0.5, 0.0, 0.2523], ["Si", 0.75, 0.25, 0.2523], ["Si", 0.5, 0.5, 0.2523], ["Si", 0.75, 0.75, 0.2523], ["Si", 0.125, 0.375, 0.2102], ["Si", 0.375, 0.125, 0.2102], ["Si", 0.125, 0.875, 0.2102], ["Si", 0.375, 0.625, 0.2102], ["Si", 0.625, 0.375, 0.2102], ["Si", 0.875, 0.125, 0.2102], ["Si", 0.625, 0.875, 0.2102], ["Si", 0.875, 0.625, 0.2102], ["Si", 0.0, 0.25, 0.1682], ["Si", 0.25, 0.0, 0.1682], ["Si", 0.0, 0.75, 0.1682], ["Si", 0.25, 0.5, 0.1682], ["Si", 0.5, 0.25, 0.1682], ["Si", 0.75, 0.0, 0.1682], ["Si", 0.5, 0.75, 0.1682], ["Si", 0.75, 0.5, 0.1682], ["Si", 0.125, 0.125, 0.1261], ["Si", 0.375, 0.375, 0.1261], ["Si", 0.125, 0.625, 0.1261], ["Si", 0.375, 0.875, 0.1261], ["Si", 0.625, 0.125, 0.1261], ["Si", 0.875, 0.375, 0.1261], ["Si", 0.625, 0.625, 0.1261], ["Si", 0.875, 0.875, 0.1261], ["Si", 0.0025, 0.9992, 0.0829], ["Si", 0.254, 0.2488, 0.0829], ["Si", 0.0, 0.4995, 0.0866], ["Si", 0.2424, 0.7577, 0.0828], ["Si", 0.4996, 0.9998, 0.0843], ["Si", 0.7496, 0.2522, 0.0852], ["Si", 0.4977, 0.5015, 0.0829], ["Si", 0.7473, 0.7507, 0.0842], ["Si", 0.1266, 0.3801, 0.0444], ["Si", 0.3802, 0.1227, 0.0397], ["Si", 0.118, 0.88, 0.0351], ["Si", 0.3709, 0.6322, 0.0426], ["Si", 0.6249, 0.3728, 0.0418], ["Si", 0.8826, 0.1346, 0.044], ["Si", 0.6191, 0.8713, 0.0413], ["Si", 0.8712, 0.6192, 0.0457], ["Si", 0.9874, 0.2808, 0.0013], ["Si", 0.2729, 0.9891, 0.9948], ["Si", 0.0006, 0.7206, 1.0], ["Si", 0.2214, 0.5308, 0.0034], ["Si", 0.5328, 0.2243, 0.9993], ["Si", 0.7388, 0.0196, 0.0086], ["Si", 0.4698, 0.7717, 0.9982], ["Si", 0.7707, 0.4772, 0.0023], ["O", 0.433, 0.2285, 0.7793], ["O", 0.2817, 0.2573, 0.4655], ["O", 0.8209, 0.6869, 0.8112], ["O", 0.7321, 0.1763, 0.5566], ["Ta", 0.8331, 0.4837, 0.6171], ["O", 0.686, 0.9761, 0.5021], ["Ga", 0.1165, 0.1122, 0.6303], ["O", 0.504, 0.9181, 0.632], ["O", 0.8532, 0.6143, 0.5808], ["O", 0.4459, 0.9831, 0.814], ["Ga", 0.0108, 0.6014, 0.7052], ["O", 0.8146, 0.297, 0.7591], ["O", 0.5122, 0.999, 0.7235], ["O", 0.6163, 0.6085, 0.4313], ["O", 0.1657, 0.2761, 0.6418], ["O", 0.9723, 0.4611, 0.8094], ["O", 0.894, 0.8597, 0.5449], ["O", 0.9178, 0.7336, 0.9588], ["O", 0.7119, 0.5105, 0.6657], ["Ga", 0.9271, 0.7607, 0.5952], ["O", 0.3967, 0.4457, 0.653], ["O", 0.5912, 0.0163, 0.8981], ["O", 0.1154, 0.1203, 0.4325], ["O", 0.4037, 0.1521, 0.6682], ["O", 0.4474, 0.4943, 0.8975], ["O", 0.704, 0.6984, 0.8929], ["O", 0.3713, 0.8784, 0.9848], ["O", 0.8771, 0.3769, 0.9897], ["Ga", 0.2714, 0.4767, 0.9066], ["O", 0.7195, 0.0092, 0.6766], ["Ga", 0.8458, 0.8735, 0.6858], ["O", 0.9583, 0.5363, 0.655], ["Ga", 0.3421, 0.2889, 0.6433], ["O", 0.7218, 0.5367, 0.9595], ["O", 0.2814, 0.3023, 0.9002], ["Ta", 0.9818, 0.3065, 0.7794], ["O", 0.91, 0.3559, 0.5902], ["O", 0.2112, 0.0287, 0.5939], ["O", 0.4464, 0.7373, 0.8694], ["O", 0.6449, 0.122, 0.9828], ["O", 0.8444, 0.9862, 0.8808], ["Ga", 0.9418, 0.781, 0.7742], ["O", 0.6267, 0.7778, 0.5567], ["O", 0.0395, 0.2164, 0.7237], ["O", 0.8321, 0.8158, 0.6355], ["O", 0.242, 0.7021, 0.4646], ["O", 0.4825, 0.4155, 0.4577], ["Ta", 0.5231, 0.5394, 0.6713], ["O", 0.0116, 0.4377, 0.7278], ["Ga", 0.6657, 0.1416, 0.5033], ["Ga", 0.894, 0.1954, 0.5741], ["Ga", 0.1049, 0.3412, 0.6915], ["O", 0.3795, 0.8904, 0.4365], ["O", 0.0385, 0.5467, 0.4622], ["Ga", 0.4175, 0.0671, 0.7626], ["O", 0.5335, 0.6512, 0.6287], ["O", 0.9055, 0.5169, 0.8913], ["Ta", 0.8003, 0.8146, 0.8551], ["O", 0.5391, 0.2459, 0.8637], ["Ga", 0.1719, 0.1865, 0.925], ["O", 0.2529, 0.0591, 0.7559], ["Ga", 0.7042, 0.5707, 0.7952], ["Ga", 0.1774, 0.8282, 0.7986], ["Ta", 0.7378, 0.3941, 0.7148], ["Ga", 0.0016, 0.9824, 0.5142], ["Ta", 0.3105, 0.3446, 0.7672], ["O", 0.9462, 0.7408, 0.8755], ["O", 0.0519, 0.2393, 0.9593], ["Ga", 0.5464, 0.0815, 0.8453], ["O", 0.7634, 0.7436, 0.4694], ["Ta", 0.2088, 0.8716, 0.5718], ["O", 0.1155, 0.6285, 0.9893], ["Ga", 0.5374, 0.6421, 0.9073], ["Ta", 0.7329, 0.277, 0.845], ["Ta", 0.5394, 0.0443, 0.6671], ["Ta", 0.0009, 0.0435, 0.8412], ["Ga", 0.8304, 0.6241, 0.9276], ["O", 0.4885, 0.2802, 0.9566], ["O", 0.2654, 0.3438, 0.7125], ["O", 0.3418, 0.5076, 0.7783], ["O", 0.0196, 0.1172, 0.7885], ["O", 0.0747, 0.1331, 0.8819], ["O", 0.4181, 0.2833, 0.5923], ["O", 0.8932, 0.9066, 0.8114], ["O", 0.9012, 0.247, 0.8339], ["O", 0.9921, 0.1298, 0.5363], ["O", 0.1619, 0.3134, 0.7928], ["O", 0.6429, 0.8644, 0.8325], ["Ga", 0.4435, 0.2609, 0.4758], ["O", 0.7593, 0.2295, 0.9032], ["O", 0.1487, 0.9033, 0.5196], ["O", 0.82, 0.2897, 0.6743], ["O", 0.5205, 0.7068, 0.9575], ["O", 0.8802, 0.382, 0.4296], ["O", 0.766, 0.5381, 0.745], ["O", 0.6658, 0.4146, 0.595], ["O", 0.3614, 0.7976, 0.5711], ["O", 0.9025, 0.7393, 0.7202], ["O", 0.8007, 0.9718, 0.9647], ["O", 0.95, 0.9602, 0.4612], ["Ta", 0.5857, 0.2691, 0.5835], ["O", 0.2769, 0.4767, 0.9615], ["Ga", 0.1309, 0.6289, 0.5043], ["O", 0.1632, 0.5495, 0.8726], ["Ta", 0.4863, 0.7928, 0.8185], ["O", 0.57, 0.3876, 0.7139], ["O", 0.5102, 0.1042, 0.4568], ["O", 0.6158, 0.1729, 0.6304], ["O", 0.0675, 0.6971, 0.8046], ["O", 0.4519, 0.6371, 0.7114], ["Ga", 0.5078, 0.7842, 0.5975], ["Ga", 0.3105, 0.6372, 0.7425], ["Ga", 0.4551, 0.3204, 0.9047], ["O", 0.0804, 0.8814, 0.7549], ["O", 0.3297, 0.7724, 0.7835], ["O", 0.2432, 0.0583, 0.9519], ["O", 0.5627, 0.6614, 0.7944], ["O", 0.693, 0.4362, 0.829], ["O", 0.9255, 0.0087, 0.7075], ["O", 0.7412, 0.2214, 0.4631], ["Ga", 0.8456, 0.1247, 0.6719], ["O", 0.6849, 0.1349, 0.8173], ["O", 0.535, 0.2364, 0.5231], ["Ta", 0.7356, 0.0672, 0.9205], ["O", 0.0904, 0.786, 0.6013], ["Ta", 0.74, 0.8291, 0.5192], ["O", 0.9454, 0.115, 0.6241], ["Ta", 0.0995, 0.044, 0.7309], ["Ta", 0.0095, 0.5808, 0.8506], ["O", 0.1541, 0.0298, 0.6776], ["O", 0.1338, 0.938, 0.8385], ["O", 0.1679, 0.6479, 0.7151]]}, "definitions": "The barrier for holes is the channel's valence edge less the insulator's, and that for electrons is the insulator's conduction edge less the channel's. By our own rule, the glass's valence edge passes over one filled level for every 20 anions, which in oxides usually puts it 0.2 to 0.7 eV under the highest, and with nitrogen can put it further. Its conduction edge passes over up to as many empty levels that are spread over fewer than ten atoms.", "run_times": ["r²SCAN and HSE06 on the channel's crystal in our DFT code (8 atoms): 26 s on 16 vCPUs (Intel Xeon).", "melt, quench and vibrations of the glass with PET-MAD, 6 runs (110 atoms): 1,133 to 1,298 s each on 4 vCPUs (Intel Xeon).", "r²SCAN relaxation of the glass in our DFT code, 6 runs (110 atoms): 248 to 396 s each on 16 vCPUs (AMD EPYC, Intel Xeon).", "levels of the glass in our DFT code, once with HSE06 and twice with dielectric-dependent PBE0, 6 runs (110 atoms): 344 to 570 s each on 16 vCPUs (AMD EPYC).", "melt and quench of the insulator on the channel with PET-MAD, 10 runs (220 atoms): 1,293 to 3,387 s each on 16 vCPUs (AMD EPYC).", "r²SCAN relaxation of the stack in our DFT code, 10 runs (220 atoms): 102 to 489 s each on 16 vCPUs (AMD EPYC, Intel Xeon)."]}